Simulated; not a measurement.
{"formula": "BaYAgO3", "space_group": "P2_1/m", "property": "phonon spectrum", "method": {"name": "harmonic phonons by finite displacements in r²SCAN", "program": "The DFT code for the forces and phonopy 4.13 for the interpolation, with our own scripts for the force constants and sums", "known_error": "In our tests of r²SCAN on insulators without moments, the highest optical frequency at Γ, without any longitudinal shift, was typically 1.3% from the measured one (91 crystals) and the entropy at 298 K 1.2% (62), with nine in ten within about 6 and 4%, but one soft polar mode was 30% too low."}, "notes": ["The force constants are from frozen waves at 8 distinct wavevectors, on a superlattice that is at least 7 Å across.", "The LO–TO splitting is from Born charges and ε∞ found by perturbation theory with r²SCAN.", "The optical frequencies at Γ are without the shift of the longitudinal modes.", "On a superlattice under 10 Å across the displacements may be off by 5% or more, since it has few of the long waves on which they rest.", "The sums over the modes are given whether or not the crystal survives to each temperature, and leave out anharmonicity and thermal expansion.", "An instability between the calculated wavevectors could be missed, as could a weak one to a uniform strain.", "The Debye temperature is that of a Debye spectrum with the same mean frequency, and can lie far from the usual one, which rests on the sound waves.", "The dispersion's lines are in the reciprocal axes of the conventional cell, and run from Γ up to the wave that doubles the primitive cell. A point with * is interpolated, which is least sure for the lowest branches, and can make a real mode imaginary. At ζ = 0 the longitudinal modes have their shift for that direction. On a superlattice under 10 Å across, a low mode with * can be off by half or more, as one was in our test of HfVGe.", "Wavevectors q are in the reciprocal axes of the conventional cell.", "The remaining notes are on the crystal's structure and ground state.", "r²SCAN puts Cu's and Ag's filled d levels too high, so such a compound's gap is typically 0.8 to 1.5 eV too narrow, and can close."], "structure": {"cell": {"a": 6.893, "b": 3.608, "c": 9.23, "beta": 104.18}, "sites": [["Ag", "2e", 0.1848, 0.25, 0.0023], ["Ba", "2e", 0.4601, 0.25, 0.6918], ["Y", "2e", 0.0376, 0.25, 0.3439], ["O", "2e", 0.131, 0.25, 0.7741], ["O", "2e", 0.2825, 0.25, 0.2306], ["O", "2e", 0.8083, 0.25, 0.4976]], "relaxed_in": "r²SCAN", "starting_structure": "a calculated one from the Alexandria database"}, "values": {"has_imaginary_modes": false, "highest_frequency_cm-1": 617, "optical_frequencies_at_gamma_cm-1": [50, 55, 69, 72, 74, 78, 83, 84, 87, 114, 116, 172, 179, 193, 219, 227, 271, 277, 286, 288, 288, 326, 333, 336, 340, 362, 366, 449, 473, 490, 510, 574, 583], "highest_longitudinal_frequency_at_gamma_cm-1": 615, "frequencies_at_zone_boundary_cm-1": {"q = (0, 0, 1/2)": [21, 22, 43, 48, 59, 64, 72, 79, 80, 90, 96, 104, 113, 116, 129, 183, 188, 222, 239, 270, 278, 288, 288, 295, 319, 333, 335, 338, 364, 449, 480, 481, 490, 512, 577, 617], "q = (1/2, 0, 0)": [27, 42, 45, 53, 65, 70, 78, 78, 88, 91, 97, 107, 110, 143, 157, 178, 193, 211, 231, 256, 271, 283, 288, 299, 310, 334, 336, 338, 403, 424, 476, 495, 505, 510, 567, 582], "q = (0, 1/2, 1/2)": [37, 37, 58, 58, 73, 73, 90, 90, 110, 110, 134, 134, 147, 147, 188, 188, 230, 230, 252, 252, 301, 301, 315, 315, 327, 327, 371, 371, 382, 382, 446, 446, 501, 501, 531, 531], "q = (1/2, 0, 1/2)": [40, 48, 50, 57, 59, 75, 75, 76, 89, 90, 94, 113, 114, 142, 146, 168, 176, 227, 230, 264, 272, 284, 289, 294, 324, 331, 335, 342, 403, 429, 465, 478, 500, 529, 564, 590], "q = (0, 1/2, 0)": [42, 42, 62, 62, 74, 74, 93, 93, 108, 108, 138, 138, 151, 151, 179, 179, 229, 229, 254, 254, 292, 292, 319, 319, 330, 330, 362, 362, 391, 391, 446, 446, 510, 510, 522, 522], "q = (1/2, 1/2, 1/2)": [42, 42, 53, 53, 75, 75, 80, 80, 100, 100, 117, 117, 146, 146, 199, 199, 234, 234, 259, 259, 292, 292, 298, 298, 338, 338, 370, 370, 387, 387, 442, 442, 502, 502, 532, 532], "q = (1/2, 1/2, 0)": [45, 45, 50, 50, 76, 76, 86, 86, 101, 101, 127, 127, 143, 143, 188, 188, 233, 233, 262, 262, 285, 285, 297, 297, 338, 338, 373, 373, 392, 392, 440, 440, 512, 512, 522, 522]}, "dispersion_cm-1": {"(ζ, 0, 0)": {"ζ = 0": [0, 0, 0, 50, 55, 69, 72, 74, 78, 83, 86, 87, 114, 115, 179, 193, 209, 219, 227, 271, 277, 286, 288, 292, 326, 336, 340, 363, 366, 422, 473, 480, 507, 510, 575, 583], "ζ = 1/4*": [16, 26, 45, 56, 60, 71, 73, 78, 82, 86, 87, 102, 113, 113, 177, 189, 197, 215, 229, 263, 274, 286, 287, 294, 319, 336, 339, 341, 389, 425, 472, 490, 505, 512, 570, 583], "ζ = 1/2": [27, 42, 45, 53, 65, 70, 78, 78, 88, 91, 97, 107, 110, 143, 157, 178, 193, 211, 231, 256, 271, 283, 288, 299, 310, 334, 336, 338, 403, 424, 476, 495, 505, 510, 567, 582]}, "(0, ζ, 0)": {"ζ = 0": [0, 0, 0, 50, 55, 69, 72, 74, 79, 83, 84, 87, 114, 115, 172, 179, 193, 219, 271, 277, 284, 286, 288, 314, 326, 333, 336, 363, 366, 446, 449, 473, 490, 510, 574, 583], "ζ = 1/4*": [40, 46, 55, 58, 67, 72, 78, 81, 94, 104, 104, 124, 154, 155, 175, 175, 193, 214, 257, 277, 286, 292, 313, 321, 335, 337, 349, 357, 377, 422, 436, 462, 493, 507, 549, 551], "ζ = 1/2": [42, 42, 62, 62, 74, 74, 93, 93, 108, 108, 138, 138, 151, 151, 179, 179, 229, 229, 254, 254, 292, 292, 319, 319, 330, 330, 362, 362, 391, 391, 446, 446, 510, 510, 522, 522]}, "(0, 0, ζ)": {"ζ = 0": [0, 0, 0, 50, 55, 69, 74, 76, 78, 83, 85, 87, 114, 115, 172, 191, 193, 219, 227, 271, 277, 286, 288, 290, 326, 335, 336, 340, 363, 444, 473, 481, 495, 510, 583, 615], "ζ = 1/4*": [13, 14, 44, 49, 53, 68, 69, 79, 79, 85, 90, 92, 111, 114, 164, 176, 193, 224, 232, 271, 277, 286, 289, 292, 322, 335, 336, 339, 363, 447, 476, 481, 493, 511, 580, 616], "ζ = 1/2": [21, 22, 43, 48, 59, 64, 72, 79, 80, 90, 96, 104, 113, 116, 129, 183, 188, 222, 239, 270, 278, 288, 288, 295, 319, 333, 335, 338, 364, 449, 480, 481, 490, 512, 577, 617]}}, "density_of_states": {"bin_width_cm-1": 40, "percent_of_modes": [3, 16, 13, 6, 7, 4, 6, 11, 8, 6, 3, 5, 6, 4, 2, 0]}, "mean_frequency_cm-1": 247, "mean_frequency_by_element_cm-1": {"Ag": 108, "Ba": 98, "Y": 180, "O": 365}, "debye_temperature_of_the_mean_frequency_K": 473, "widest_gap_cm-1": 0, "zero_point_energy_meV_per_atom": 45.9, "vibrational_free_energy_meV_per_atom": {"50 K": 45, "100 K": 41, "200 K": 25, "298 K": -1, "600 K": -120, "1000 K": -335}, "vibrational_entropy_J_per_K_mol_atoms": {"50 K": 4.1, "100 K": 10.4, "200 K": 21.1, "298 K": 29.1, "600 K": 45.2, "1000 K": 57.6}, "isochoric_heat_capacity_J_per_K_mol_atoms": {"50 K": 6.5, "100 K": 12.0, "200 K": 18.7, "298 K": 21.5, "600 K": 24.0, "1000 K": 24.6}, "isochoric_specific_heat_at_298_K_J_per_g_K": 0.338, "mean_on_site_force_constant_N_per_m": {"Ag": 143, "Ba": 111, "Y": 207, "O": 138}, "rms_displacement_along_one_axis_at_298_K_Å": {"Ag": 0.121, "Ba": 0.118, "Y": 0.085, "O": 0.101}, "rms_displacement_along_one_axis_at_0_K_Å": {"Ag": 0.046, "Ba": 0.042, "Y": 0.037, "O": 0.059}, "rms_displacement_by_axis_at_298_K_Å": {"Ag": {"a": 0.131, "b": 0.137, "c": 0.093}, "Ba": {"a": 0.11, "b": 0.091, "c": 0.152}, "Y": {"a": 0.091, "b": 0.079, "c": 0.081}, "O": {"a": 0.111, "b": 0.097, "c": 0.096}}}, "ground_state": {"method": "r²SCAN", "program": "dft", "energy_above_hull_meV_per_atom": 62, "magnetic_order": "none"}, "notes_on_the_results": {"notes": ["The zone's boundary is listed only where a wave doubles the cell. The softest mode there has 51% of its kinetic energy on Ba, 32% on Y and 17% on O, and moves the atoms mostly along b.", "The spectrum has no gap wider than 6 cm⁻¹."]}, "run_times": {"this_property": ["r²SCAN single point, 25 runs (12 atoms, 96 k-points): 22 to 37 s each on 4 vCPUs (AMD EPYC), summing to 13 min.", "r²SCAN single point, 72 runs (24 atoms, 48 k-points): 12 to 30 s each on 16 vCPUs, summing to 23 min.", "r²SCAN DFPT permittivity and Born charges with their ground state (12 atoms, 72 k-points, further k-points of its own for the field's response): 18 s on 16 vCPUs (AMD EPYC).", "phonopy, phonon spectrum and thermal properties from given force constants (12 atoms): 4 s on 4 vCPUs (AMD EPYC).", "phonopy, phonon density of states from given force constants (12 atoms): 2 s on 4 vCPUs (AMD EPYC).", "phonopy, phonon dispersion from given force constants (12 atoms): 2 s on 4 vCPUs (AMD EPYC).", "Together these used 7.1 vCPU-hours."]}}